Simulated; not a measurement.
{"formula": "K4Si23", "space_group": "Pm-3n", "property": "relaxed structure and ground state", "method": {"name": "revPBE", "program": "dft", "in_general": "The crystal is relaxed with density functional theory in a plane-wave PAW code, using revPBE, a GGA functional, with spin. DFT starts from a learned potential's guess (PET-MAD or PET-OMat) where that lies near the starting structure, and from the starting structure too where the guess goes far. A few collinear magnetic orders are tried wherever a moment survives, and the relaxation keeps the starting symmetry unless such an order lowers it. All this is at 0 K, for perfectly ordered crystals, without zero-point energy, spin–orbit coupling, a Hubbard U or long-range dispersion forces."}, "structure": {"cell": {"a": 10.403}, "sites": [["K", "2a", 0, 0, 0], ["K", "6c", 0.25, 0, 0.5], ["Si", "6d", 0.25, 0.5, 0], ["Si", "16i", 0.1848, 0.1848, 0.1848], ["Si", "24k", 0, 0.1187, 0.3064]], "relaxed_in": "revPBE", "starting_structure": "a calculated one from the Materials Project", "before_relaxation": {"space_group": "Pm-3n", "cell": {"a": 10.285}, "sites": [["K", "2a", 0, 0, 0], ["K", "6c", 0.25, 0, 0.5], ["Si", "6d", 0.25, 0.5, 0], ["Si", "16i", 0.185, 0.185, 0.185], ["Si", "24k", 0, 0.1184, 0.3066]]}}, "values": {"volume_Å3_per_atom": 20.85, "density_g_per_cm3": 2.37, "formation_energy_eV_per_atom": 0.002, "band_gap_eV": 0.0, "magnetic_order": "none"}, "notes_on_the_results": {"notes": ["Relaxed K₄Si₂₃: space group Pm-3n, 54 atoms in the primitive cell, 20.85 Å³ per atom, 2.37 g/cm³", "Neighbours: K1 has 20 Si (8 at 3.33 and 12 at 3.42 Å). K2 has 24 Si at 3.51 to 4.01 Å. Si1 has 4 Si at 2.43 Å and 4 K at 3.68 Å. Si2 has 4 Si (1 at 2.35 and 3 at 2.40 Å) and 4 K (1 at 3.33 and 3 at 3.86 Å) [12 more Si at 3.85 to 3.91 Å]. Si3 has 4 Si (2 at 2.40, 1 at 2.43 and 1 at 2.47 Å) and 4 K (1 at 3.42, 2 at 3.51 and 1 at 4.01 Å) [10 more Si at 3.86 to 3.95 Å].", "Formation energy: 0.002 eV per atom, from bcc K (space group Im-3m) and Si (space group Fd-3m).", "Magnetism: no moments survive from a start with parallel spins.", "Band gap (revPBE): none, so it is a metal. Its Fermi level lies about 0.6 eV above a gap of about 1.2 eV, with 8 electrons between them for every 54 atoms. The density of states at the Fermi level, averaged over about 0.1 eV, is 0.41 per eV per atom."]}, "run_times": {"this_calculation": ["The learned potential PET-MAD, first guess at the structure, which DFT may not use (54 atoms): 16 s on 4 vCPUs (Intel Xeon).", "revPBE single point, 3 runs (54 atoms): from 9 s (3×3×3 k-mesh, spin-polarised) to 12 s (32 k-points, spin-polarised, light settings) on 16 vCPUs, summing to 30 s.", "revPBE single point (54 atoms, 32 k-points, light settings): 27 s on 4 vCPUs (Intel Xeon).", "revPBE relaxation (54 atoms, 54 k-points, 4 steps): 21 s on 16 vCPUs (AMD EPYC).", "revPBE single point with band energies (54 atoms, 54 k-points, bands at 19 k-points): 54 s on 16 vCPUs (Intel Xeon).", "Together these used 31 vCPU-minutes."]}}